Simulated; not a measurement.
{"formula": "V2RuIr", "space_group": "Cmcm", "property": "magnetic ground state among collinear orders", "method": {"name": "r²SCAN", "program": "dft", "known_error": "On metals of V to Ni other than oxides and halides in our tests, it told rightly whether a magnet has a net moment or is an antiferromagnet in 82 of 96, made strong magnets' net moments 14% too large on average, and gave moments to 13 of 22 that have no magnetic order. Its competing phases and elements may have used any of our builds. Put on one zero, their energies agreed within 0.13 meV per atom in nine of ten, but about one magnetic run in fifty ended in another state."}, "notes": ["The moments are spins alone, and a site's is that within a sphere whose radius is about 0.4 of its atom's shortest bond.", "The values with spin–orbit coupling rest on a further run, with no atom moved and the spins started along c. All the others leave it out.", "Plain r²SCAN's moments in the antiferromagnetic metals that we tested were about right where the measured ones are large, but 1 to 2 μB too high where those are about 2 μB or less. Plain r²SCAN also gives moments, small or large, to many metals that have no magnetic order."], "caution": "Some of these results are doubtful; see the notes after them.", "structure": {"cell": {"a": 5.788, "b": 6.605, "c": 5.676}, "sites": [["V", "8e", 0.2144, 0, 0], ["Ru", "4c", 0, 0.2808, 0.25], ["Ir", "4c", 0, 0.7187, 0.25]], "relaxed_in": "r²SCAN", "starting_structure": "a calculated one from the Alexandria database"}, "values": {"magnetic_order": "antiferromagnetic", "kind_of_order_is_decided_in_this_method": true, "net_moment_μB_per_formula_unit": 0.0, "site_moments_μB": {"V": [0.73, -0.73], "Ru": [0.07, -0.07]}, "with_spin_orbit": {"sizes_of_spin_moments_μB": {"V": 0.72}}, "without_it_on_the_same_k_points": {"sizes_of_spin_moments_μB": {"V": 0.73}}, "list_of_orders": [{"order": "the ground state's order (spins opposed in none of the V–V pairs at 2.47 Å, none at 2.83 Å, none at 3.31 Å and all at 3.34 Å)", "energy_meV_per_magnetic_atom": -23}, {"order": "spins opposed in none of the V–V pairs at 2.47 Å, none at 2.83 Å, all at 3.31 Å and half at 3.34 Å", "energy_meV_per_magnetic_atom": -8.8}, {"order": "spins opposed in none of the V–V pairs at 2.47 Å, half at 2.83 Å, none at 3.31 Å and all at 3.34 Å", "energy_meV_per_magnetic_atom": -1.9}, {"order": "parallel spins", "energy_meV_per_magnetic_atom": 0}, {"order": "spins opposed in all of the V–V pairs at 2.47 Å, none at 2.83 Å, all at 3.31 Å and none at 3.34 Å (0.3 μB on V)", "energy_meV_per_magnetic_atom": 77}]}, "ground_state": {"method": "r²SCAN", "program": "dft", "energy_above_hull_meV_per_atom": 0}, "notes_on_the_results": {"notes": ["By their coarse meshes of k-points, the list's energies can be several meV off.", "Spins are parallel out to 3.31 Å, and opposed in all of the V–V pairs at 3.33 Å and in none at 3.77 Å. The spins form alternating (010) layers, 3.3 Å apart.", "This is the lowest state found from 18 collinear starts. The list's distances and energies, per V, are from rougher runs with fewer k-points, on the structure relaxed from parallel spins. With the two compared states relaxed and with the full k-points, this state lies 24 meV per V below parallel spins. The list leaves out further states, from +4.0 up."]}}